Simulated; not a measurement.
{"formula": "Cu6SnWSe8", "space_group": "F-43m", "property": "point defect", "of": {"defect": "interstitial H"}, "method": {"name": "HSE06 supercell at one k-point, with the atoms held where r²SCAN left them after a search in PBEsol, and corrected for its size", "program": "VASP 6.6.1, with our DFT code for the band gap and the permittivities, and pydefect 0.10.1 for the correction", "known_error": "Hydrogen's levels were 0.09 eV from measured ones on average in eight semiconductors."}, "notes": ["Charges from +1 to −1 were calculated, in a supercell of 64 atoms whose images lie 11.3 Å apart. There, at one mean-value k-point, away from Γ, VASP relaxed twelve defect structures with PBEsol, and then, with r²SCAN, the best at each charge that the defect held. A relaxation stops, often at its first step in the second functional, once it is predicted to gain under 4 meV more in the first or 8 meV in the second, and that gain is counted. One that runs out of steps may have up to 50 meV left. The size correction (after Kumagai and Oba) uses a static permittivity of 9.5, from our DFT code's perturbation theory with r²SCAN. That functional gives this crystal a direct gap of only 0.38 eV, so the permittivity is a rough one, from a coarse k-mesh that avoids the points of high symmetry.", "Only its likeliest places were calculated, so a lower one may have been missed. Only the nearest neighbours are listed, so longer bonds may be left out.", "The remaining notes are on the crystal's structure and ground state.", "r²SCAN puts Cu's and Ag's filled d levels too high, so such a compound's gap is typically 0.6 to 1.1 eV too narrow, and can close."], "caution": "The crystal's structure or ground state is in some doubt; see the notes after the results.", "structure": {"cell": {"a": 11.293}, "sites": [["Cu", "24f", 0.2468, 0, 0], ["Sn", "4c", 0.25, 0.25, 0.25], ["W", "4a", 0, 0, 0], ["Se", "16e", 0.3816, 0.3816, 0.3816], ["Se", "16e", 0.8775, 0.8775, 0.8775]], "relaxed_in": "r²SCAN", "starting_structure": "a calculated one from the Open Quantum Materials Database"}, "values": {"host_band_gap_eV": 1.05, "stable_charges": [1, -1], "transition_levels": [{"charges": "+1/-1", "above_valence_band_eV": 0.9, "below_conduction_band_eV": 0.15}]}, "ground_state": {"method": "r²SCAN", "program": "our DFT code", "energy_above_hull_meV_per_atom": 0, "magnetic_order": "none"}, "notes_on_the_results": {"notes": ["VASP then ran HSE06 on three of the defect's structures and on the perfect cell, with the atoms held. Those are the states that were stable in r²SCAN or might become so, and the hybrid hasn't tested any other charge. The valence-band top is the perfect cell's highest level, moved by r²SCAN's step from its k-point to the true top, and the gap of 1.1 eV is HSE06's by our DFT code. These values leave out spin–orbit coupling, which narrows the ground state's gap by 0.03 eV.", "As the Fermi level rises through the gap, the defect's charge goes from +1 to −1. (+1/−1) lies 0.90 eV above the valence-band top and 0.15 eV below the conduction-band bottom. It takes more than one electron at once (negative U), and there the charge 0 lies 0.13 eV higher by a hydrogen-like estimate.", "Counting from the valence-band top, the study from r²SCAN's energies, in the same gap, has (+1/−1) at 0.91 eV.", "At a charge of +1, it has 1 Se at 1.51 Å. At a charge of −1, it has 1 W at 1.70 Å.", "The remaining notes are on the crystal's structure and ground state.", "The ground state's band edges weren't searched for again with spin–orbit coupling, so its gap with that may be too wide."]}, "run_times": {"this_property": ["Our DFT code, r²SCAN single point (16 atoms, 3×3×3 k-mesh): 7 s on 4 vCPUs (AMD EPYC).", "Our DFT code, HSE06 single point (16 atoms, 4×4×4 k-mesh): 77 s on 16 vCPUs (AMD EPYC).", "Our DFT code, r²SCAN single point with band energies (16 atoms, 4×4×4 k-mesh, bands at 4 k-points): 15 s on 4 vCPUs (AMD EPYC).", "Our DFT code, r²SCAN DFPT permittivity and Born charges with their ground state (16 atoms, 3×3×3 k-mesh): 2.1 min on 16 vCPUs (AMD EPYC).", "Our DFT code, r²SCAN DFPT Γ-point phonons with their ground state (16 atoms, 3×3×3 k-mesh): 19 min on 16 vCPUs (AMD EPYC).", "pydefect, finite-size charge corrections, 14 runs: 2 to 3 s each on 4 vCPUs (AMD EPYC), summing to 39 s.", "Its runs, timed or not, include those on the perfect crystal, and the semilocal search for the defect's structures."]}}